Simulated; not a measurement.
{"formula": "C15H12N2O3", "space_group": "P2_1", "property": "relaxed structure and formation energy", "method": {"name": "r²SCAN+rVV10", "program": "dft", "known_error": "On molecular and organic crystals with hydrogen in our tests, none with a Hubbard U, it put 14 formation energies 0.1 eV per atom below their measured enthalpies, and made volumes 5% too small, on average. Its competing phases and elements may have used any of our builds. Put on one zero, their energies agreed within 0.13 meV per atom in nine of ten, but about one magnetic run in fifty ended in another state."}, "notes": ["The hull is built from a list of measured and predicted phases of these elements, in the same method. Most of those were relaxed by a learned potential and then loosely by DFT, which in a few left the potential's cell as it was.", "The formation energy leaves out zero-point energy, which matters with so much hydrogen.", "The cohesive energy is relative to free atoms, and not to free molecules.", "An organic compound can lie far above the hull and still keep, since its bonds change only over high barriers.", "The groups are judged by their atoms' distances, and leave out bonds to metals.", "A label such as C1 counts that element's sites, in the structure's order.", "The formation energy is relative to graphite, H₂ molecules, O₂ molecules and N₂ molecules.", "Our list of phases has no other structure of this formula, so none was compared.", "In a crystal of molecules, the gap in r²SCAN+rVV10 was typically 35 to 45% narrower than by G₀W₀ in our tests."], "structure": {"cell": {"a": 8.292, "b": 9.385, "c": 9.153, "beta": 116.83}, "sites": [["C", "2a", 0.0091, 0, 0.363], ["C", "2a", 0.0513, 0.5602, 0.803], ["C", "2a", 0.1018, 0.7535, 0.2886], ["C", "2a", 0.1507, 0.448, 0.6211], ["C", "2a", 0.1483, 0.882, 0.3931], ["C", "2a", 0.2234, 0.9508, 0.8108], ["C", "2a", 0.2178, 0.3606, 0.2291], ["C", "2a", 0.2509, 0.9432, 0.972], ["C", "2a", 0.283, 0.0637, 0.5898], ["C", "2a", 0.3015, 0.9241, 0.5199], ["C", "2a", 0.3113, 0.0546, 0.764], ["C", "2a", 0.367, 0.0389, 0.0879], ["C", "2a", 0.428, 0.1498, 0.8805], ["C", "2a", 0.4557, 0.1419, 0.0417], ["C", "2a", 0.4731, 0.8441, 0.5912], ["H", "2a", 0.0133, 0.6841, 0.3167], ["H", "2a", 0.0273, 0.7815, 0.159], ["H", "2a", 0.124, 0.446, 0.166], ["H", "2a", 0.1331, 0.8754, 0.721], ["H", "2a", 0.1839, 0.8609, 1.0075], ["H", "2a", 0.1864, 0.3106, 0.3205], ["H", "2a", 0.2226, 0.6937, 0.3092], ["H", "2a", 0.2174, 0.2806, 0.1425], ["H", "2a", 0.3709, 0.1449, 0.5786], ["H", "2a", 0.3902, 0.0333, 0.2141], ["H", "2a", 0.4527, 0.7164, 0.8685], ["H", "2a", 0.4975, 0.2298, 0.8445], ["O", "2a", 0.0961, 0.1065, 0.481], ["O", "2a", 0.3925, 0.4274, 0.3078], ["O", "2a", 0.4898, 0.7197, 0.5645], ["N", "2a", 0.0902, 0.6077, 0.9307], ["N", "2a", 0.2718, 0.41, 0.6016]], "relaxed_in": "r²SCAN+rVV10", "before_relaxation": {"source": "a measured one from the Crystallography Open Database", "space_group": "P2_1", "cell": {"a": 8.508, "b": 9.615, "c": 9.324, "beta": 116.93}, "sites": [["C", "2a", 0.0159, 0, 0.3665], ["C", "2a", 0.0429, 0.5626, 0.7971], ["C", "2a", 0.1037, 0.7596, 0.2915], ["C", "2a", 0.1432, 0.4491, 0.6208], ["C", "2a", 0.1509, 0.8852, 0.3958], ["C", "2a", 0.2244, 0.954, 0.8068], ["C", "2a", 0.229, 0.3651, 0.233], ["C", "2a", 0.2523, 0.9464, 0.9655], ["C", "2a", 0.2821, 0.0618, 0.5888], ["C", "2a", 0.2998, 0.9252, 0.5201], ["C", "2a", 0.3108, 0.0537, 0.7613], ["C", "2a", 0.3671, 0.0381, 0.0784], ["C", "2a", 0.426, 0.1451, 0.875], ["C", "2a", 0.4542, 0.1361, 0.0336], ["C", "2a", 0.4682, 0.8471, 0.5891], ["H", "2a", 0.0138, 0.7061, 0.3059], ["H", "2a", 0.0573, 0.788, 0.1787], ["H", "2a", 0.1412, 0.4361, 0.1725], ["H", "2a", 0.1458, 0.8906, 0.7293], ["H", "2a", 0.1925, 0.8783, 0.9963], ["H", "2a", 0.2002, 0.3241, 0.3145], ["H", "2a", 0.2088, 0.7019, 0.3211], ["H", "2a", 0.2283, 0.2922, 0.1591], ["H", "2a", 0.3653, 0.131, 0.5804], ["H", "2a", 0.3859, 0.0335, 0.1868], ["H", "2a", 0.4656, 0.6983, 0.8882], ["H", "2a", 0.4856, 0.2137, 0.8447], ["O", "2a", 0.0998, 0.1034, 0.4836], ["O", "2a", 0.4019, 0.4281, 0.3108], ["O", "2a", 0.485, 0.728, 0.5611], ["N", "2a", 0.0819, 0.6102, 0.9199], ["N", "2a", 0.262, 0.4118, 0.6065]]}}, "values": {"formation_energy_eV_per_atom": -0.08, "energy_above_hull_meV_per_atom": 315, "cohesive_energy_eV_per_atom": 5.14, "band_gap_eV": 3.66, "gap_is_direct": true, "least_direct_gap_eV": 3.66, "density_g_per_cm3": 1.4, "volume_Å3_per_atom": 9.93, "magnetic_order": "none", "covalent_groups_of_non_metals_per_formula_unit": {"C15H12N2O3": 1}, "dimensions_of_bonding": 0, "is_polar": true, "nearest_neighbours_Å": {"C–H": 1.08, "C–N": 1.15, "C–O": 1.21, "C–C": 1.34}, "neighbours": {"C1": "1 O at 1.41 Å and 3 C (2 at 1.48 and 1 at 1.53 Å)", "C2 and C4": "1 N at 1.15 Å and 1 C at 1.48 Å (N–C–C 177°)", "C3": "3 H (2 at 1.09 and 1 at 1.10 Å) and 1 C at 1.48 Å", "C5, C10 and C11": "3 C at 1.34 to 1.53 Å", "C6, C8, C12, C13 and C14": "1 H at 1.08 to 1.09 Å and 2 C at 1.39 to 1.40 Å (C–C–C 120°)", "C7": "3 H (1 at 1.08 and 2 at 1.09 Å) and 1 O at 1.44 Å", "C9": "1 H at 1.09 Å, 1 O at 1.47 Å and 2 C at 1.50 and 1.51 Å", "C15": "2 O at 1.21 and 1.33 Å (125° apart) and 1 C at 1.48 Å", "H1, H2, H3, H4, H5, H6, H7, H8, H9, H10, H11 and H12": "1 C at 1.08 to 1.10 Å", "O1 and O2": "2 C at 1.33 to 1.47 Å (110 to 115° apart)", "O3": "1 C at 1.21 Å", "N1 and N2": "1 C at 1.15 Å"}, "lowest_mixture_of_other_formulas": [{"formula": "C", "share_of_atoms": 0.469}, {"formula": "NH3·H2O", "space_group": "Pbca", "share_of_atoms": 0.438, "formation_energy_eV_per_atom": -0.675}, {"formula": "H2O", "space_group": "R-3", "share_of_atoms": 0.094, "formation_energy_eV_per_atom": -1.067, "structure_is_from": "the Materials Project"}], "energy_above_that_mixture_meV_per_atom": 315}, "measured": ["Measured at 200 K: a = 8.508 Å, b = 9.615 Å, c = 9.324 Å and β = 116.93° (Bentabed-Ababsa et al., Organic & biomolecular chemistry, 2012; COD 7152708). The relaxed volume is 6.5% smaller. In the measured cell, the relaxed fractional coordinates put every atom but H within 0.12 Å of its measured place, and every H within 0.25 Å. A measured place of H is often rough, above all where it was found with X-rays, which hardly see H and put it too near the atom that it is bonded to."], "notes_on_the_results": {"notes": ["DFT reaches this structure both by itself and after a learned potential has taken the relaxation's first steps. No distortion of lower symmetry was looked for, except any that an order of spins or orbitals brings, so the crystal may be unstable against one.", "Its volume ends 7% smaller than in the measured structure from which it began. The calculation leaves out thermal and zero-point expansion.", "The strongest bonds, judged by their lengths, form separate C₁₅H₁₂O₃N₂ groups, and the shortest contact between those is H–O at 2.22 Å. Between atoms other than H it is O–N at 3.16 Å.", "No moments survive from a start with parallel spins.", "The band gap is direct, at the zone-boundary point k = (0, 0, 0.5). The valence bands are as high at the zone-boundary point k = (0.5, 0, 0), to within 0.01 eV. Here k is in the reciprocal axes of the conventional cell."]}, "run_times": {"relaxation_and_ground_state": ["The learned potential PET-MAD, first guess at the structure, which DFT may not use (64 atoms): 68 s on 4 vCPUs (AMD EPYC).", "r²SCAN+rVV10 single point, 2 runs (64 atoms, 16 k-points, spin-polarised): 12 to 13 s each on 16 vCPUs (AMD EPYC).", "r²SCAN+rVV10 relaxation, 3 runs (64 atoms): from 26 s (12 k-points, 13 steps) to 49 s (72 k-points, 2 steps) on 16 vCPUs, summing to 1.7 min.", "r²SCAN+rVV10 single point with band energies, 3 runs (64 atoms, 16 k-points): from 24 s (bands at 20 k-points) to 34 s (bands at 70 k-points) on 16 vCPUs, summing to 84 s.", "Together these used 61 vCPU-minutes."]}}